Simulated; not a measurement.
{"formula": "Cd4ZnSe5", "space_group": "R3m", "property": "point defect", "of": {"defect": "Cd on Zn's site"}, "method": {"name": "DD-RSH-CAM supercell at one k-point, with the atoms held where r²SCAN+rVV10 left them after a search in PBEsol, and corrected for its size", "program": "VASP 6.6.1, with our DFT code for the band gap and the permittivities, and pydefect 0.10.1 for the correction"}, "notes": ["Charges from +2 to −2 were calculated, in a supercell of 70 atoms whose images lie 11.2 Å apart. There, at one mean-value k-point, away from Γ, VASP relaxed 17 defect structures with PBEsol, and then, with r²SCAN+rVV10, the best at each charge that the defect held. A relaxation stops, often at its first step in the second functional, once it is predicted to gain under 4 meV more in the first or 8 meV in the second, and that gain is counted. One that runs out of steps may have up to 50 meV left. The size correction (after Kumagai and Oba) uses a static permittivity of 9.7 to 10.1 by axis.", "An electron that might trap itself beside it wasn't sought. Only the nearest neighbours are listed, so longer bonds may be left out."], "caution": "Some of these results are doubtful; see the notes after them.", "structure": {"cell": {"a": 4.24, "c": 52.336}, "sites": [["Cd", "3a", 0, 0, 0], ["Cd", "3a", 0, 0, 0.1965], ["Cd", "3a", 0, 0, 0.4018], ["Cd", "3a", 0, 0, 0.5983], ["Zn", "3a", 0, 0, 0.7986], ["Se", "3a", 0, 0, 0.0503], ["Se", "3a", 0, 0, 0.2468], ["Se", "3a", 0, 0, 0.4523], ["Se", "3a", 0, 0, 0.6485], ["Se", "3a", 0, 0, 0.8452]], "relaxed_in": "r²SCAN+rVV10", "starting_structure": "a calculated one from the Alexandria database"}, "values": {"host_band_gap_eV": 2.08, "stable_charges": [0], "transition_levels": []}, "ground_state": {"method": "r²SCAN+rVV10", "program": "our DFT code", "energy_above_hull_meV_per_atom": 18, "magnetic_order": "none"}, "notes_on_the_results": {"notes": ["VASP then ran DD-RSH-CAM on two of the defect's structures and on the perfect cell, with the atoms held. Those are the states that were stable in r²SCAN or might become so, and the hybrid hasn't tested any other charge. The valence-band top is the perfect cell's highest level, moved by r²SCAN's step from its k-point to the true top, and the gap of 2.1 eV is DD-RSH-CAM's by our DFT code. DD-RSH-CAM's share of exact exchange falls from 100% at short range to 15% at long range, which is the inverse of the crystal's electronic permittivity, and is half way between at 0.4 Å.", "The defect is neutral at every Fermi level, with no level found in the gap. No positive state was found to be stable in the gap (though the crossing (+2/0) lies only 0.12 eV inside the valence band). No negative state was found to be stable in the gap.", "Counting from the valence-band top, the study from r²SCAN+rVV10's energies, in HSE06's gap of 1.6 eV, has no level in the gap.", "At a charge of 0, it has 4 Se at 2.61 to 2.69 Å, where Zn had 4 Se at 2.44 to 2.54 Å.", "At a charge of +2, DD-RSH-CAM leaves a force of 0.7 eV/Å, net of any in the perfect cell, on an atom of a localised state that misses being stable by 0.24 eV, so that state might gain up to some tenths of an eV by relaxing.", "The remaining notes are on the crystal's structure and ground state.", "At its size, the gap in r²SCAN+rVV10 is typically 20 to 40% too narrow, by our tests, and can be under half the real one."], "on_the_method": {"known_error": "This sort of defect wasn't checked systematically, but donors' levels deeper than 0.1 eV were 0.4 eV from measured ones on average, and anion vacancies' 0.2 eV."}}, "run_times": {"this_property": ["Our DFT code, r²SCAN DFPT permittivity and Born charges with their ground state (10 atoms, 100 k-points, 675-point k-mesh for the density and further k-points of its own for the field's response): 94 s on 16 vCPUs (AMD EPYC).", "Our DFT code, RPA@r²SCAN dielectric matrix at one q-point with its ground state (10 atoms, 4 k-points, 1,133 empty bands, 150 eV screening cutoff): 37 s on 16 vCPUs (Intel Xeon).", "Our DFT code, DD-RSH-CAM single point (10 atoms, 64 k-points): 98 s on 16 vCPUs (Intel Xeon).", "Our DFT code, r²SCAN single point, 2 runs (10 atoms): 15 s (49 k-points) and 31 s (169 k-points) on 4 vCPUs (AMD EPYC).", "Our DFT code, r²SCAN single point with band energies, 2 runs (10 atoms, 49 k-points): 15 s (bands at 3 k-points) and 25 s (bands at 28 k-points) on 4 vCPUs (AMD EPYC).", "Our DFT code, HSE06 single point (10 atoms, 64 k-points): 83 s on 16 vCPUs (Intel Xeon).", "Our DFT code, r²SCAN single point with band energies (10 atoms, 100 k-points, bands at 4 k-points): 15 s on 4 vCPUs (Intel Xeon 6975P-C).", "Our DFT code, r²SCAN DFPT Γ-point phonons, permittivity and Born charges with their ground state (10 atoms, 100 k-points, 200-point k-mesh for the density and further k-points of its own for the field's response): 6.9 min on 4 vCPUs (Intel Xeon Platinum 8488C).", "pydefect, finite-size charge corrections, 16 runs: 2 to 4 s each on 4 vCPUs, summing to 34 s.", "Its runs, timed or not, include those on the perfect crystal, and the semilocal search for the defect's structures."]}}